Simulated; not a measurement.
{"formula": "Fe5Al3", "space_group": "Cmmm", "property": "barrier to an atom's migration", "of": {"atom": "Fe", "mechanism": "interstitial", "path": "the easiest"}, "method": {"name": "a search for hops in the learned potential PET-OMat, which gave no path to be calculated in r²SCAN", "program": "UPET 0.3.1 and ASE 3.30", "known_error": "For self-interstitials in our tests, plain r²SCAN was within 0.06 eV of the measured barrier in four pure metals, and 0.8 eV above it in platinum."}, "notes": ["Within one search, any second potential only recalculates the energies, with no atom moved, and its figures aren't given here.", "The remaining notes are on the crystal's structure and ground state.", "r²SCAN puts the magnetic metals Cr, Fe and Co too low in energy beside many of their compounds, so one that has been made can seem unstable, most of all where that element is among its competing phases.", "r²SCAN can give a metal moments that are too large, or that the real one lacks, and can choose the wrong order."], "caution": "Some of these results are doubtful; see the notes after them.", "structure": {"cell": {"a": 5.395, "b": 8.638, "c": 4.305}, "sites": [["Fe", "2a", 0, 0, 0], ["Fe", "4e", 0.25, 0.25, 0], ["Fe", "4h", 0.2557, 0, 0.5], ["Al", "2b", 0.5, 0, 0], ["Al", "4j", 0, 0.2426, 0.5]], "relaxed_in": "r²SCAN", "starting_structure": "a calculated one from the Alexandria database"}, "values": {"barrier_eV": null}, "ground_state": {"method": "r²SCAN", "program": "dft", "energy_above_hull_meV_per_atom": 82, "magnetic_order": "ferromagnetic"}, "notes_on_the_results": {"notes": ["No barrier is given, since the perfect crystal is unstable in the learned potential PET-OMat: relaxed from small random shifts, its atoms end up to 0.4 Å from their sites, and its energy falls by 8 meV per atom, which is too far for the search to follow hops between those sites. That rests on structures that the potential relaxed and DFT didn't.", "The remaining notes are on the crystal's structure and ground state.", "The search of magnetic orders also led to another form, with space group Cmmm and 12.61 Å³ per atom, which is 33 meV per atom lower.", "Another structure of this formula, one built by analogy with a form of Ni₅Al₃, in space group Cmmm too, with much the same sites, lies 33 meV per atom below the crystal."]}, "run_times": {"this_property": ["The learned potential PET-OMat, relaxations and nudged elastic bands for an interstitial's hops, unfinished (49 atoms): 23 s on 16 vCPUs (AMD EPYC)."]}}